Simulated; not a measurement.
{"material": "amorphous SiO₂/largely crystalline HfO₂ with an oxide layer of 50% In and 50% Th", "family": "dipole layers between amorphous silica and largely crystalline hafnia", "design": {"dopant": "Th", "codopant": "In", "share": 50}, "added_cations_1e14_per_cm2": {"In": 3.63, "Th": 3.63}, "method": "Learned potentials made this structure. NEP89 quenched the two films, and PET-MAD relaxed them, and then, with every mass set to 25 u, melted the middle of the stack at 5000 K, held it at 3200 K for 4.5 ps, cooled it to 1400 K in 9 ps and then to 100 K, and relaxed it. r²SCAN at 500 eV (PAW, Γ point, dipole correction) then relaxed it for up to 12 steps, towards 0.12 eV/Å. Atoms tagged 0 stayed where the potentials put them, and those tagged 2 moved as one body. The undoped stacks' and crystalline oxides' values were calculated beforehand in the DFT code, with the same PAW files. A threshold shift is the vacuum step of a blank, which is the same stack with a layer of HfO₂, less this stack's.", "check_against_measurements": "This method missed its check: for six elements, differences between mean shifts were 0.32 V off, where 0.25 was allowed and predicting no change gives 0.44. That supports a large change's direction, and not its size. The other quantities are unchecked. No measured shift was compared for In. No measured shift was compared for Th.", "limits": "There is no silicon channel, gate metal or fixed charge, and the layer was put at the interface by hand. The potentials have no explicit long-range electrostatics. PET-MAD's energies favour large dipoles more than r²SCAN's do, so it probably exaggerates differences between layers. The slab's free faces can set its gap. The melt's height is fixed by an assumed volume for each oxide, which the added thickness mostly repeats.", "note": "This is one small glass. Its step scatters from glass to glass by 0.6 to 1.2 V, depending on the layer, so only the mean of many is a prediction. A state's shares are as the DFT code divides it among the atoms, and another division would give other shares.", "zero_of_the_shifts": "The blank only adds HfO₂ to HfO₂, which should shift nothing, yet its vacuum step lies 0.26 ± 0.05 V from that of the stack with no layer, for an unknown cause. So the zero of these shifts is unsure by about that much, and those from the blank were mostly more negative than the measured ones. This layer's mean shift is negative from the blank and positive from the stack with no layer, so the calculation doesn't show which way it moves a threshold.", "threshold_shift_of_all_cells_V": {"mean": -0.2, "standard_error": 0.065, "cells": 126, "mean_from_the_stack_with_no_layer": 0.063}, "r2SCAN": {"vacuum_step_hafnia_less_silica_eV": -1.594, "slab_gap_eV": 3.697, "highest_filled_state_shares": {"O": 0.95, "Si": 0.03, "Hf": 0.0, "In": 0.01, "Th": 0.01}, "lowest_empty_state_shares": {"O": 0.57, "Si": 0.02, "Hf": 0.09, "In": 0.27, "Th": 0.04}, "threshold_shift_V": 0.827, "largest_force_left_eV_per_angstrom": 0.302, "dopants": {"In": {"effective_coordination_number": 5.67, "oxygen_bond_angstrom": 2.196, "share_of_its_oxygens_on_Si": 0.4, "share_of_its_oxygens_on_Hf": 0.65}, "Th": {"effective_coordination_number": 5.7, "oxygen_bond_angstrom": 2.335, "share_of_its_oxygens_on_Si": 0.52, "share_of_its_oxygens_on_Hf": 0.48}}, "Si_O_Si_bridges": 40, "oxygens_on_one_Si": 16, "O_O_bonds": 0}, "structure_from_the_learned_potentials": {"cell_angstrom": [10.5, 10.5, 30.0], "elements": "O Si Si O O Si Si O O Si O O O O O O Si Si O O O O O Si O O O O O Si O O Si Si Si O O O O O Si O Si O O Si O Si O O O O O O Si Si Si O Si O Si O O O O O Si Si Si O O O O O Hf O O O O O Hf O Hf O Hf O O O O Hf O O O O O Hf O Hf Hf O Hf O O Hf Hf O O O O Hf O O Hf O O Hf Hf O Hf Hf O Hf Hf O O O Hf O O O O Hf O Hf O O Hf Hf O O O O O O In O Th O Th O O In O O Th O O O Th O O O O In In O", "tags": "1000100101101101111100110000111110100111001011001001100111001011001001112222122121212212112222211222212112121122122112121111112121122112221111111111111111111111111111", "positions_angstrom": [[1.244, 2.46, 11.159], [0.858, 0.258, 6.86], [0.683, 7.931, 6.512], [0.767, 7.976, 8.142], [8.506, 6.325, 18.709], [5.648, 7.048, 6.766], [1.409, 3.101, 6.925], [4.968, 6.216, 12.615], [6.904, 7.275, 5.714], [3.317, 2.728, 14.185], [2.047, 9.074, 10.362], [8.52, 2.298, 8.387], [3.199, 3.633, 15.551], [7.856, 7.713, 13.889], [2.857, 6.079, 8.231], [6.164, 10.3, 12.348], [10.34, 5.865, 15.85], [4.59, 0.359, 15.607], [9.527, 7.27, 11.451], [1.493, 4.885, 10.127], [10.346, 3.455, 6.666], [1.143, 9.414, 5.978], [1.755, 2.38, 13.862], [9.808, 8.853, 11.523], [4.306, 6.373, 6.11], [8.108, 4.556, 7.166], [7.948, 8.412, 7.799], [8.141, 2.042, 5.914], [5.21, 1.072, 16.994], [8.224, 2.951, 9.843], [7.885, 5.522, 12.297], [5.653, 3.01, 19.084], [3.479, 6.872, 12.415], [8.178, 8.204, 6.178], [6.872, 9.316, 11.324], [1.36, 10.481, 8.382], [1.685, 6.778, 5.984], [2.155, 0.415, 12.337], [6.476, 9.662, 9.784], [1.396, 5.381, 16.083], [8.206, 0.493, 6.468], [6.148, 6.028, 7.914], [8.246, 6.153, 13.855], [6.993, 0.261, 7.562], [0.629, 6.405, 18.881], [2.086, 9.356, 11.964], [1.627, 2.932, 8.512], [8.802, 3.104, 6.991], [10.021, 9.396, 10.011], [5.395, 8.51, 7.496], [6.852, 3.969, 9.417], [9.723, 3.61, 10.043], [3.066, 6.722, 10.851], [9.749, 0.4, 6.982], [2.838, 5.842, 6.638], [0.869, 3.426, 9.93], [8.117, 6.628, 11.073], [6.9, 7.683, 11.2], [6.639, 9.308, 8.231], [1.596, 1.596, 6.292], [1.085, 1.636, 12.553], [2.412, 4.269, 6.352], [8.443, 9.672, 11.86], [7.605, 2.316, 11.173], [9.667, 7.594, 5.988], [8.064, 9.692, 5.473], [2.961, 5.514, 9.789], [0.899, 9.18, 9.233], [7.376, 5.182, 8.483], [8.218, 6.052, 9.569], [10.037, 1.341, 12.899], [4.208, 4.54, 10.15], [4.595, 6.564, 22.716], [4.264, 8.313, 24.527], [3.116, 10.063, 24.101], [7.073, 4.814, 24.48], [0.71, 1.253, 20.742], [9.518, 8.316, 24.524], [7.116, 10.067, 22.521], [3.267, 1.313, 20.639], [0.452, 1.314, 22.994], [8.463, 1.406, 20.589], [5.709, 4.813, 23.002], [3.254, 8.291, 20.733], [3.119, 3.063, 24.098], [1.821, 4.819, 24.477], [0.516, 1.51, 16.849], [7.122, 6.558, 22.519], [0.681, 3.293, 18.801], [7.423, 10.16, 20.44], [4.592, 3.064, 22.708], [4.59, 10.066, 22.716], [9.843, 6.567, 22.711], [1.82, 1.314, 24.467], [9.517, 4.819, 24.527], [2.096, 0.407, 17.391], [6.855, 3.058, 13.846], [8.372, 6.564, 24.104], [5.707, 1.316, 23.006], [9.515, 1.309, 24.522], [8.37, 3.065, 24.109], [3.986, 3.483, 12.954], [1.867, 3.068, 22.514], [2.018, 2.952, 20.39], [4.876, 5.037, 18.937], [7.122, 3.064, 22.523], [3.163, 10.177, 15.922], [9.843, 3.068, 22.719], [0.84, 9.988, 18.668], [1.993, 9.945, 20.458], [9.836, 10.064, 22.706], [7.076, 8.313, 24.473], [9.802, 4.831, 19.173], [1.867, 10.061, 22.514], [1.871, 6.563, 22.514], [7.26, 3.08, 20.4], [4.65, 8.284, 19.319], [4.261, 1.318, 24.527], [7.08, 10.458, 17.015], [3.119, 6.563, 24.102], [5.953, 4.914, 20.768], [4.674, 1.248, 19.171], [2.001, 6.518, 20.331], [8.412, 3.196, 18.616], [0.732, 4.784, 20.876], [7.635, 8.583, 16.831], [0.458, 4.818, 23.0], [8.554, 10.452, 18.47], [1.823, 8.316, 24.471], [6.011, 10.042, 18.885], [9.61, 4.672, 16.759], [8.37, 10.063, 24.103], [7.073, 1.318, 24.482], [7.366, 6.605, 20.412], [5.983, 6.756, 18.929], [4.263, 4.809, 24.521], [0.456, 8.317, 22.996], [5.705, 8.315, 23.002], [7.857, 1.395, 15.849], [10.209, 7.376, 16.337], [3.203, 4.521, 20.052], [4.561, 7.216, 16.049], [8.436, 8.402, 20.326], [0.766, 8.3, 20.818], [1.361, 3.401, 16.722], [9.751, 5.725, 14.316], [5.641, 4.226, 11.843], [0.568, 8.977, 12.5], [7.271, 3.66, 16.25], [5.861, 9.893, 15.289], [3.3, 8.516, 12.614], [6.375, 7.699, 15.349], [5.516, 4.582, 17.081], [2.893, 2.058, 18.21], [7.798, 1.172, 13.292], [5.958, 1.24, 20.862], [3.477, 6.657, 18.831], [5.952, 8.357, 20.901], [9.647, 8.23, 18.29], [7.227, 5.522, 14.969], [3.424, 9.96, 18.793], [4.311, 1.471, 14.481], [2.526, 6.178, 13.505], [9.883, 1.509, 18.939], [3.342, 5.815, 15.316], [8.484, 4.778, 20.707]]}, "structure_after_r2SCAN": {"cell_angstrom": [10.5, 10.5, 30.0], "elements": "O Si Si O O Si Si O O Si O O O O O O Si Si O O O O O Si O O O O O Si O O Si Si Si O O O O O Si O Si O O Si O Si O O O O O O Si Si Si O Si O Si O O O O O Si Si Si O O O O O Hf O O O O O Hf O Hf O Hf O O O O Hf O O O O O Hf O Hf Hf O Hf O O Hf Hf O O O O Hf O O Hf O O Hf Hf O Hf Hf O Hf Hf O O O Hf O O O O Hf O Hf O O Hf Hf O O O O O O In O Th O Th O O In O O Th O O O Th O O O O In In O", "tags": "1000100101101101111100110000111110100111001011001001100111001011001001112222122121212212112222211222212112121122122112121111112121122112221111111111111111111111111111", "positions_angstrom": [[1.191, 2.424, 11.062], [0.858, 0.258, 6.86], [0.683, 7.931, 6.512], [0.767, 7.976, 8.142], [7.838, 5.808, 18.168], [5.648, 7.048, 6.766], [1.409, 3.101, 6.925], [4.917, 6.403, 12.97], [6.904, 7.275, 5.714], [3.082, 2.654, 14.03], [2.009, 8.942, 10.376], [8.52, 2.298, 8.387], [2.916, 3.305, 15.509], [7.628, 7.502, 13.626], [2.857, 6.079, 8.231], [6.018, 10.117, 12.269], [9.944, 5.42, 15.506], [4.063, 0.026, 15.013], [9.445, 7.199, 11.391], [1.461, 4.905, 10.107], [10.346, 3.455, 6.666], [1.143, 9.414, 5.978], [1.492, 2.346, 13.718], [9.723, 8.779, 11.477], [4.306, 6.373, 6.11], [8.108, 4.556, 7.166], [7.948, 8.412, 7.799], [8.141, 2.042, 5.914], [4.62, 0.615, 16.464], [8.203, 2.953, 9.822], [7.694, 5.377, 12.021], [5.044, 2.464, 18.405], [3.359, 6.841, 12.634], [8.178, 8.204, 6.178], [6.754, 9.163, 11.247], [1.36, 10.481, 8.382], [1.685, 6.778, 5.984], [2.006, 0.361, 12.224], [6.414, 9.673, 9.757], [0.936, 4.853, 15.772], [8.206, 0.493, 6.468], [6.148, 6.028, 7.914], [7.972, 5.954, 13.619], [6.993, 0.261, 7.562], [-0.036, 5.88, 18.332], [1.96, 9.284, 11.969], [1.627, 2.932, 8.512], [8.802, 3.104, 6.991], [10.013, 9.403, 10.012], [5.395, 8.51, 7.496], [6.852, 3.969, 9.417], [9.683, 3.641, 10.042], [3.105, 6.571, 11.039], [9.749, 0.4, 6.982], [2.838, 5.842, 6.638], [0.826, 3.453, 9.889], [8.06, 6.564, 10.929], [6.78, 7.553, 10.98], [6.639, 9.308, 8.231], [1.596, 1.596, 6.292], [0.915, 1.559, 12.391], [2.412, 4.269, 6.352], [8.312, 9.524, 11.777], [7.546, 2.219, 11.072], [9.667, 7.594, 5.988], [8.064, 9.692, 5.473], [2.942, 5.514, 9.806], [0.899, 9.18, 9.233], [7.376, 5.182, 8.483], [8.317, 6.056, 9.435], [9.884, 1.209, 12.683], [4.183, 4.507, 10.093], [3.883, 5.998, 22.108], [3.552, 7.747, 23.919], [2.404, 9.498, 23.493], [6.361, 4.248, 23.872], [0.019, 0.707, 20.157], [8.806, 7.751, 23.916], [6.404, 9.501, 21.913], [2.575, 0.734, 20.013], [-0.26, 0.748, 22.386], [7.762, 0.86, 20.036], [4.997, 4.247, 22.394], [2.574, 7.634, 19.818], [2.407, 2.498, 23.49], [1.109, 4.253, 23.869], [-0.116, 0.998, 16.23], [6.41, 5.992, 21.911], [0.036, 2.751, 18.227], [6.703, 9.588, 19.858], [3.88, 2.498, 22.1], [3.878, 9.501, 22.108], [9.131, 6.002, 22.103], [1.108, 0.748, 23.859], [8.805, 4.253, 23.919], [1.44, -0.143, 16.721], [6.561, 2.925, 13.554], [7.66, 5.998, 23.496], [4.995, 0.75, 22.397], [8.803, 0.744, 23.914], [7.658, 2.499, 23.501], [3.75, 3.609, 12.935], [1.155, 2.502, 21.906], [1.332, 2.367, 19.818], [4.212, 4.393, 18.448], [6.41, 2.499, 21.914], [2.566, 9.952, 15.169], [9.131, 2.502, 22.11], [0.194, 9.469, 18.072], [1.358, 9.342, 19.821], [9.124, 9.498, 22.098], [6.364, 7.748, 23.864], [9.151, 4.304, 18.622], [1.155, 9.495, 21.906], [1.159, 5.998, 21.906], [6.606, 2.518, 19.828], [4.029, 7.672, 18.352], [3.549, 0.753, 23.918], [6.476, 9.986, 16.472], [2.407, 5.997, 23.494], [5.257, 4.284, 20.235], [4.009, 0.675, 18.551], [1.363, 5.918, 19.697], [7.791, 2.672, 18.051], [0.031, 4.219, 20.289], [7.082, 8.132, 16.311], [-0.254, 4.252, 22.392], [7.915, 9.946, 17.95], [1.111, 7.75, 23.863], [5.36, 9.495, 18.246], [9.044, 4.28, 16.328], [7.658, 9.497, 23.495], [6.361, 0.752, 23.874], [6.694, 6.085, 19.86], [5.281, 6.094, 18.47], [3.551, 4.244, 23.913], [-0.256, 7.752, 22.388], [4.993, 7.749, 22.394], [7.31, 1.026, 15.434], [9.824, 6.96, 15.911], [2.514, 3.981, 19.556], [4.155, 7.26, 16.213], [7.763, 7.864, 19.783], [0.089, 7.767, 20.229], [0.894, 2.823, 16.188], [9.42, 5.316, 13.957], [5.503, 4.195, 11.856], [0.448, 8.899, 12.498], [6.754, 3.373, 15.889], [5.278, 9.474, 14.762], [3.13, 8.479, 12.712], [5.787, 7.325, 14.776], [4.936, 4.396, 16.526], [2.221, 1.494, 17.597], [7.647, 1.02, 13.077], [5.243, 0.693, 20.245], [2.768, 5.917, 17.979], [5.244, 7.848, 20.24], [9.004, 7.737, 17.793], [6.849, 5.313, 14.622], [2.775, 9.452, 18.096], [4.017, 1.308, 14.034], [2.444, 6.149, 13.749], [9.248, 0.976, 18.366], [2.994, 5.571, 15.658], [7.788, 4.223, 20.141]]}, "run_times": ["melt and quench of 2 cells with the learned potential PET-MAD, 64 runs (166 atoms): 2,127 to 7,478 s each on 4 vCPUs (AMD EPYC, Intel Xeon).", "r²SCAN relaxation, 128 runs (166 atoms): 109 to 1,569 s each on 16 vCPUs (AMD EPYC, Intel Xeon).", "HSE06 single point, 4 runs (166 atoms): 486 to 1,029 s each on 16 vCPUs (AMD EPYC, Intel Xeon)."]}